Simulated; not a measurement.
{"material": "amorphous SiO₂/largely crystalline HfO₂ with an oxide layer of 75% Sr and 25% Pr", "family": "dipole layers between amorphous silica and largely crystalline hafnia", "design": {"dopant": "Sr", "codopant": "Pr", "share": 25}, "added_cations_1e14_per_cm2": {"Pr": 1.81, "Sr": 5.44}, "method": "Learned potentials made this structure. NEP89 quenched the two films, and PET-MAD relaxed them, and then, with every mass set to 25 u, melted the middle of the stack at 5000 K, held it at 3200 K for 4.5 ps, cooled it to 1400 K in 9 ps and then to 100 K, and relaxed it. r²SCAN in our DFT code at 500 eV (PAW, Γ point, dipole correction) then relaxed it for up to 12 steps, towards 0.12 eV/Å. Atoms tagged 0 stayed where the potentials put them, and those tagged 2 moved as one body. The undoped stacks' and crystalline oxides' values were calculated beforehand in our DFT code, with the same PAW files. A threshold shift is the vacuum step of a blank, which is the same stack with a layer of HfO₂, less this stack's. The learned potential is poor for open 4f shells, so it melted La in place of Pr, and only the DFT relaxation tells the two apart. There Pr is trivalent, with its 4f electrons held in the core, so their levels are left out of the gap.", "check_against_measurements": "This method missed its check: for six elements, differences between mean shifts were 0.32 V off, where 0.25 was allowed and predicting no change gives 0.44. That supports a large change's direction, and not its size. The other quantities are unchecked. No measured shift was compared for Pr. Measured with Sr alone, in other stacks: the most negative of five caps of unknown dose (Kirsch et al., Applied Physics Letters, 2008), whose shifts were 0.25 to 0.6 V in size (Sivasubramani et al., VLSI Symposium 2007).", "limits": "There is no silicon channel, gate metal or fixed charge, and the layer was put at the interface by hand. The potentials have no explicit long-range electrostatics. PET-MAD's energies favour large dipoles more than r²SCAN's do, so it probably exaggerates differences between layers. The slab's free faces can set its gap. The melt's height is fixed by an assumed volume for each oxide, which the added thickness mostly repeats.", "note": "This is one small glass. Its step scatters from glass to glass by 0.6 to 1.2 V, depending on the layer, so only the mean of many is a prediction. A state's shares are as our DFT code divides it among the atoms, and another division would give other shares.", "caution": "Some of these results are doubtful; see the notes after them.", "zero_of_the_shifts": "The blank only adds HfO₂ to HfO₂, which should shift nothing, yet its vacuum step lies 0.26 ± 0.05 V from that of the stack with no layer, for an unknown cause. So the zero of these shifts is unsure by about that much, and those from the blank were mostly more negative than the measured ones.", "threshold_shift_of_all_cells_V": {"mean": -0.888, "standard_error": 0.077, "cells": 127, "mean_from_the_stack_with_no_layer": -0.621}, "r2SCAN": {"vacuum_step_hafnia_less_silica_eV": 0.225, "slab_gap_eV": 3.931, "highest_filled_state_shares": {"Si": 0.04, "O": 0.94, "Hf": 0.01, "Sr": 0.01, "Pr": 0.0}, "lowest_empty_state_shares": {"Si": 0.15, "O": 0.7, "Hf": 0.03, "Sr": 0.11, "Pr": 0.01}, "threshold_shift_V": -2.53, "largest_force_left_eV_per_angstrom": 0.106, "dopants": {"Pr": {"effective_coordination_number": 4.66, "oxygen_bond_angstrom": 2.329, "share_of_its_oxygens_on_Si": 0.5, "share_of_its_oxygens_on_Hf": 0.4}, "Sr": {"effective_coordination_number": 4.72, "oxygen_bond_angstrom": 2.5, "share_of_its_oxygens_on_Si": 0.72, "share_of_its_oxygens_on_Hf": 0.44}}, "Si_O_Si_bridges": 40, "oxygens_on_one_Si": 16, "O_O_bonds": 0}, "structure_from_the_learned_potentials": {"cell_angstrom": [10.5, 10.5, 29.0], "elements": "Si O Si Si Si O O Si O O Si O O O O O Si O Si O O O O Si O Si Si O O O O Si O O O Si Si Si O O O Si Si Si Si O Si O O O O O O Si O O Si O O O O O O O O O Si O O Si O O Hf Hf O O O O Hf O Hf O O O O O O O Hf O O O O Hf Hf O O O Hf Hf O O Hf Hf O O O Hf O O O O O O O Hf Hf O Hf O O O O O O O O Hf O Hf O Hf Hf O O Hf O Hf O Hf O Hf Hf O O Sr O Sr O O Pr O Sr O O Sr Pr O Sr Sr O", "tags": "00010100000110000111010101100011010000111011011010101100001101001110101121222121112211121121222212212221221122112221221111221112121121122122111111111111111111111", "positions_angstrom": [[4.517, 4.554, 6.053], [3.075, 4.313, 6.747], [4.161, 9.939, 6.071], [2.338, 5.784, 11.948], [8.043, 7.101, 6.136], [1.311, 9.373, 11.924], [4.951, 3.144, 5.397], [3.866, 0.668, 8.551], [1.1, 3.578, 8.414], [8.564, 9.489, 8.502], [5.426, 1.963, 6.414], [9.701, 0.047, 10.676], [7.398, 4.736, 11.14], [9.339, 2.092, 8.142], [1.422, 2.11, 6.306], [8.844, 5.83, 5.54], [1.598, 0.598, 6.887], [7.061, 0.28, 10.098], [4.156, 2.446, 14.374], [5.596, 9.751, 12.011], [9.036, 8.365, 6.198], [1.669, 4.287, 12.002], [6.899, 2.22, 6.98], [5.459, 4.702, 15.829], [2.257, 0.732, 8.365], [1.389, 2.53, 15.716], [8.353, 9.79, 10.093], [7.51, 6.721, 7.634], [4.508, 1.939, 7.768], [8.569, 0.456, 6.245], [10.177, 7.795, 13.125], [9.082, 6.707, 13.588], [5.689, 4.797, 7.16], [8.74, 2.887, 12.728], [2.621, 10.382, 5.851], [6.006, 6.187, 7.933], [9.541, 4.578, 6.255], [8.461, 1.982, 6.76], [5.924, 6.106, 9.498], [8.064, 8.395, 10.818], [5.978, 1.894, 11.734], [9.264, 9.726, 7.035], [1.715, 2.805, 12.71], [1.08, 7.834, 12.352], [1.624, 3.633, 6.86], [1.261, 6.771, 11.083], [0.236, 0.17, 11.978], [5.227, 0.574, 5.599], [5.07, 3.829, 14.492], [0.638, 4.596, 5.996], [2.113, 6.86, 13.281], [5.017, 7.252, 7.212], [9.876, 0.128, 13.291], [5.681, 0.489, 11.021], [9.304, 4.631, 7.889], [4.519, 5.859, 5.062], [5.155, 7.275, 5.585], [0.322, 10.137, 7.079], [3.874, 5.741, 11.599], [2.388, 10.427, 18.112], [6.736, 7.377, 5.201], [0.975, 2.991, 14.143], [4.384, 8.617, 5.164], [4.37, 9.854, 7.71], [7.619, 7.407, 13.712], [9.69, 3.843, 10.318], [8.73, 4.098, 11.734], [8.979, 3.137, 5.738], [4.347, 0.677, 10.061], [10.008, 3.449, 8.774], [1.107, 1.581, 11.829], [9.34, 5.432, 12.579], [3.675, 2.874, 22.417], [1.731, 6.712, 19.765], [8.918, 1.464, 21.932], [3.677, 1.502, 23.892], [1.927, 3.992, 22.115], [3.713, 10.427, 20.239], [0.176, 2.878, 22.413], [7.119, 2.618, 20.268], [5.41, 1.163, 19.887], [0.146, 5.37, 19.983], [5.423, 1.464, 21.931], [3.672, 6.762, 23.863], [0.809, 3.907, 16.484], [0.105, 7.861, 20.148], [8.491, 10.498, 18.034], [1.93, 9.249, 22.103], [5.588, 6.582, 19.858], [6.767, 4.069, 16.587], [7.175, 4.323, 23.936], [9.019, 5.035, 18.14], [3.672, 4.32, 23.938], [0.178, 8.132, 22.384], [5.423, 5.47, 23.501], [8.924, 3.989, 22.121], [9.263, 6.297, 15.169], [3.681, 9.558, 23.922], [8.928, 0.208, 23.509], [7.473, 7.295, 15.869], [5.423, 3.99, 22.126], [0.177, 4.323, 23.93], [7.178, 8.129, 22.388], [3.669, 3.626, 18.428], [0.174, 6.762, 23.855], [5.421, 6.717, 21.909], [3.721, 2.58, 20.254], [8.98, 6.551, 19.617], [5.432, 9.247, 22.106], [1.927, 6.722, 21.905], [8.37, 7.56, 17.831], [0.58, 1.267, 16.129], [7.172, 1.504, 23.893], [0.179, 9.56, 23.922], [0.177, 1.503, 23.883], [8.909, 1.14, 19.751], [3.679, 8.13, 22.385], [7.172, 6.763, 23.864], [7.249, 3.887, 18.652], [3.65, 7.613, 20.235], [5.46, 2.437, 18.237], [4.087, 4.696, 16.687], [8.919, 6.719, 21.906], [7.182, 9.559, 23.927], [5.09, 4.846, 19.16], [2.186, 5.071, 18.621], [0.158, 2.632, 20.285], [1.927, 5.47, 23.494], [7.256, 7.902, 20.215], [7.172, 2.876, 22.418], [1.919, 2.536, 18.374], [7.118, 9.133, 18.509], [8.925, 5.47, 23.496], [2.15, 7.74, 18.025], [7.327, 5.411, 19.982], [5.43, 0.208, 23.51], [1.931, 1.466, 21.93], [0.209, 3.834, 18.636], [8.927, 9.247, 22.104], [1.93, 0.208, 23.508], [7.126, 0.054, 20.108], [1.928, 1.085, 19.776], [3.7, 9.087, 18.677], [5.402, 7.76, 18.268], [8.014, 1.604, 15.158], [9.104, 3.639, 15.201], [3.04, 2.459, 15.612], [8.695, 6.401, 9.8], [5.117, 1.198, 14.529], [8.89, 2.618, 18.329], [7.689, 0.78, 13.181], [3.306, 2.54, 12.979], [0.214, 9.815, 17.31], [5.843, 6.239, 15.509], [6.948, 9.11, 16.229], [5.886, 7.438, 11.773], [6.384, 1.067, 16.422], [0.158, 0.161, 19.666], [2.13, 6.006, 16.211], [5.214, 3.914, 10.723], [5.358, 10.276, 18.252]]}, "structure_after_r2SCAN": {"cell_angstrom": [10.5, 10.5, 29.0], "elements": "Si O Si Si Si O O Si O O Si O O O O O Si O Si O O O O Si O Si Si O O O O Si O O O Si Si Si O O O Si Si Si Si O Si O O O O O O Si O O Si O O O O O O O O O Si O O Si O O Hf Hf O O O O Hf O Hf O O O O O O O Hf O O O O Hf Hf O O O Hf Hf O O Hf Hf O O O Hf O O O O O O O Hf Hf O Hf O O O O O O O O Hf O Hf O Hf Hf O O Hf O Hf O Hf O Hf Hf O O Sr O Sr O O Pr O Sr O O Sr Pr O Sr Sr O", "tags": "00010100000110000111010101100011010000111011011010101100001101001110101121222121112211121121222212212221221122112221221111221112121121122122111111111111111111111", "positions_angstrom": [[4.517, 4.554, 6.053], [3.075, 4.313, 6.747], [4.161, 9.939, 6.071], [2.253, 5.682, 11.968], [8.043, 7.101, 6.136], [1.199, 9.243, 11.96], [4.951, 3.144, 5.397], [3.866, 0.668, 8.551], [1.1, 3.578, 8.414], [8.564, 9.489, 8.502], [5.426, 1.963, 6.414], [9.675, -0.021, 10.627], [7.367, 4.626, 11.11], [9.339, 2.092, 8.142], [1.422, 2.11, 6.306], [8.844, 5.83, 5.54], [1.598, 0.598, 6.887], [7.026, 0.255, 10.062], [4.062, 2.133, 14.382], [5.638, 9.749, 12.018], [9.036, 8.365, 6.198], [1.66, 4.154, 12.062], [6.899, 2.22, 6.98], [5.324, 4.359, 15.88], [2.257, 0.732, 8.365], [1.285, 2.185, 15.698], [8.309, 9.753, 10.085], [7.51, 6.721, 7.634], [4.508, 1.939, 7.768], [8.569, 0.456, 6.245], [10.07, 7.666, 13.192], [9.02, 6.508, 13.612], [5.689, 4.797, 7.16], [8.67, 2.818, 12.77], [2.621, 10.382, 5.851], [6.006, 6.187, 7.933], [9.541, 4.578, 6.255], [8.461, 1.982, 6.76], [5.913, 6.096, 9.496], [8.001, 8.355, 10.793], [5.928, 1.884, 11.7], [9.264, 9.726, 7.035], [1.653, 2.647, 12.733], [0.963, 7.706, 12.398], [1.624, 3.633, 6.86], [1.14, 6.646, 11.114], [0.139, 0.058, 11.974], [5.227, 0.574, 5.599], [4.959, 3.516, 14.518], [0.638, 4.596, 5.996], [2.017, 6.739, 13.301], [5.017, 7.252, 7.212], [9.714, -0.001, 13.236], [5.668, 0.469, 11.002], [9.304, 4.631, 7.889], [4.519, 5.859, 5.062], [5.155, 7.275, 5.585], [0.322, 10.137, 7.079], [3.778, 5.711, 11.56], [2.233, 9.959, 18.121], [6.736, 7.377, 5.201], [0.914, 2.799, 14.166], [4.384, 8.617, 5.164], [4.37, 9.854, 7.71], [7.521, 7.115, 13.721], [9.674, 3.771, 10.32], [8.692, 4.002, 11.739], [8.979, 3.137, 5.738], [4.32, 0.631, 10.061], [10.008, 3.449, 8.774], [1.017, 1.462, 11.824], [9.336, 5.341, 12.505], [3.516, 2.353, 22.442], [1.574, 6.23, 19.807], [8.759, 0.942, 21.956], [3.518, 0.981, 23.916], [1.769, 3.471, 22.14], [3.544, 9.934, 20.268], [0.017, 2.356, 22.437], [6.948, 2.119, 20.279], [5.251, 0.686, 19.905], [-0.014, 4.886, 20.007], [5.264, 0.942, 21.956], [3.514, 6.241, 23.887], [0.701, 3.504, 16.548], [-0.06, 7.368, 20.184], [8.27, 10.084, 18.031], [1.771, 8.728, 22.128], [5.429, 6.089, 19.887], [6.61, 3.719, 16.648], [7.016, 3.801, 23.96], [8.889, 4.585, 18.125], [3.513, 3.799, 23.962], [0.02, 7.611, 22.408], [5.264, 4.949, 23.526], [8.765, 3.468, 22.145], [9.217, 6.035, 15.167], [3.522, 9.037, 23.946], [8.769, -0.314, 23.534], [7.353, 6.943, 15.886], [5.264, 3.469, 22.15], [0.018, 3.801, 23.955], [7.019, 7.608, 22.412], [3.529, 3.152, 18.434], [0.016, 6.241, 23.88], [5.262, 6.196, 21.934], [3.58, 2.086, 20.252], [8.832, 6.078, 19.623], [5.274, 8.726, 22.131], [1.769, 6.201, 21.93], [8.21, 7.131, 17.826], [0.478, 0.893, 16.013], [7.014, 0.983, 23.917], [0.021, 9.038, 23.946], [0.018, 0.982, 23.907], [8.741, 0.67, 19.772], [3.52, 7.608, 22.41], [7.014, 6.241, 23.888], [7.09, 3.422, 18.684], [3.497, 7.122, 20.261], [5.327, 1.951, 18.211], [3.952, 4.324, 16.732], [8.76, 6.197, 21.93], [7.023, 9.038, 23.951], [4.96, 4.339, 19.202], [2.071, 4.592, 18.694], [0.023, 2.129, 20.31], [1.768, 4.949, 23.518], [7.099, 7.404, 20.232], [7.014, 2.355, 22.443], [1.775, 2.057, 18.384], [6.946, 8.674, 18.566], [8.766, 4.949, 23.521], [1.985, 7.269, 18.07], [7.189, 4.934, 19.993], [5.271, -0.313, 23.535], [1.772, 0.944, 21.954], [0.074, 3.359, 18.681], [8.769, 8.726, 22.129], [1.772, -0.313, 23.532], [6.965, -0.447, 20.154], [1.763, 0.608, 19.788], [3.533, 8.617, 18.715], [5.246, 7.288, 18.304], [7.863, 1.354, 15.258], [8.962, 3.365, 15.399], [2.942, 2.089, 15.615], [8.668, 6.338, 9.868], [5.035, 0.885, 14.497], [8.758, 2.173, 18.374], [7.568, 0.781, 13.195], [3.223, 2.286, 12.987], [0.038, 9.466, 17.25], [5.731, 5.881, 15.525], [6.749, 8.717, 16.233], [5.827, 7.412, 11.796], [6.218, 0.567, 16.442], [-0.018, -0.308, 19.626], [1.97, 5.62, 16.287], [5.156, 3.903, 10.725], [5.196, 9.809, 18.286]]}, "notes_on_the_results": {"known_limit": "Where our DFT code holds a lanthanide's 4f shell in the core, it uses pslibrary's PAW files with an added f projector. That projector was set by agreement with VASP, so a repeat in VASP isn't wholly independent. "}, "run_times": ["melt and quench of 2 cells with the learned potential PET-MAD, 64 runs (161 atoms): 2,069 to 5,123 s each on 4 vCPUs (AMD EPYC, Intel Xeon).", "r²SCAN relaxation in our DFT code, 127 runs (161 atoms): 134 to 1,292 s each on 16 vCPUs (AMD EPYC, Intel Xeon).", "HSE06 single point in our DFT code, 4 runs (161 atoms): 418 to 782 s each on 16 vCPUs (AMD EPYC, Intel Xeon)."]}